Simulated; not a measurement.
{"formula": "AuSc3N2", "space_group": "P6_3/mmc", "property": "electric field gradients and quadrupole couplings", "method": {"name": "r²SCAN", "program": "dft", "known_error": "These runs use the DFT code's usual PAW data, as the ground state did."}, "notes": ["The gradients are for atoms at rest. Vzz is the tensor's principal value of largest size. A coupling is the size of eQVzz/h, for the isotope's tabulated quadrupole moment Q (Stone, IAEA, INDC(NDS)-0833, 2021). A site's number counts its element's sites in the structure's order.", "Spin–orbit coupling is left out, which can move the gradients at and beside Au. In our tests it moved some heavy elements' by next to nothing, and Bi's in Bi₂Se₃ by over half.", "The gradients are those of the magnetic state, whose order, uneven filling of the orbitals or slight distortion can give a site a gradient or an asymmetry that the structure's symmetry forbids. Where it makes a site's atoms differ, the largest is given. An NQR line leaves out the hyperfine field of that order, which would split it."], "caution": "Some of these results are doubtful; see the notes after them.", "structure": {"cell": {"a": 3.212, "c": 19.154}, "sites": [["Au", "2b", 0, 0, 0.25], ["Sc", "2a", 0, 0, 0], ["Sc", "4f", "1/3", "2/3", 0.1316], ["N", "4f", "1/3", "2/3", 0.5694]], "relaxed_in": "r²SCAN", "starting_structure": "a calculated one from the Open Quantum Materials Database"}, "values": {"sites": {"Au": {"Vzz_1e21_V_per_m2": -26.1, "asymmetry": 0.0, "Vzz_axis": "along c", "isotope": "197Au", "quadrupole_coupling_size_MHz": 346, "highest_NQR_line_MHz": 173}, "Sc1": {"Vzz_1e21_V_per_m2": 0.0}, "Sc2": {"Vzz_1e21_V_per_m2": -0.28, "asymmetry": 0.0, "isotope": "45Sc", "quadrupole_coupling_size_MHz": 1.51, "highest_NQR_line_MHz": 0.324}, "N": {"Vzz_1e21_V_per_m2": 0.13, "asymmetry": 0.0, "isotope": "14N", "quadrupole_coupling_size_MHz": 0.066, "highest_NQR_line_MHz": 0.05}}}, "ground_state": {"method": "r²SCAN", "program": "dft", "energy_above_hull_meV_per_atom": 116, "magnetic_order": "ferromagnetic", "kind_of_order_is_decided_in_this_method": false}, "notes_on_the_results": {"notes": ["By Löwdin's projections in the DFT code, Au's d orbitals hold 9.65 electrons, and dxy + dx²−y² − (dxz + dyz)/2 − dz² is +0.07, with z along the axis of Vzz. These counts move charge from anions to cations, so they compare only between sites with like neighbours, and to about 0.03 electron. A positive imbalance makes Vzz more positive, but uneven p orbitals, which aren't counted, often outweigh it.", "At Sc1, Vzz is under 0.005 in size, and is counted as zero.", "The gradient at Au is less sure than the known error says. Those of linear gold(I) were 11 to 38% too small, and those of square-planar gold(III) up to 1.9 mm/s off, most of all where the measured one is near zero.", "At Sc2 and N, a coarser mesh of k-points may change the gradient by up to a quarter, or by 0.04 × 10²¹ V/m² where it is small.", "The remaining notes are on the crystal's structure and ground state.", "The magnetic order is undecided, since a rougher run with opposed spins, which are slight within the atomic spheres, ended near or below parallel spins and wasn't followed up. DFT often gives a metal weak moments that the real one lacks, so this one's may not be real."]}, "run_times": {"this_property": ["r²SCAN single point with electric field gradients (12 atoms, 1,600 k-points, spin-polarised): 2.5 min on 4 vCPUs (Intel Xeon).", "r²SCAN single point with electric field gradients on a coarser k-mesh as a check (12 atoms, 675 k-points, spin-polarised): 96 s on 4 vCPUs (Intel Xeon).", "r²SCAN single point (12 atoms, 675 k-points, spin-polarised): 11 s on 16 vCPUs (AMD EPYC).", "Together these used 19 vCPU-minutes."]}}